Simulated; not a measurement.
{"formula": "Al5P3Se3", "space_group": "Pmm2", "property": "lattice thermal conductivity", "of": {"temperature_K": 600}, "method": {"name": "the phonons' Boltzmann equation with three-phonon, four-phonon and isotope scattering, and wave-like tunnelling between branches, on forces from r²SCAN", "program": "The DFT code, phono3py 4.13 and FourPhonon 1.3, with our own scripts for the force constants", "known_error": "In our test of r²SCAN near 300 K on 44 crystals that are bonded in three dimensions, it lay typically 13% above single crystals' measured values and 50% above polycrystals', and one in ten was off by a factor of 2."}, "notes": ["The crystal is taken as perfectly ordered, and any mixing of its elements on one kind of site, as in a solid solution, would usually lower the conductivity, and greatly if their masses differ widely.", "The conductivity is a mean over directions, for the perfect lattice as it is at 0 K, whether or not that survives to this temperature.", "The force constants were fitted to the forces in 128 randomly displaced supercells, with Born charges found by perturbation theory with r²SCAN.", "The strongest bonds set the cubic forces' share, which says little of a loosely held atom.", "The carriers' medians are weighted by the heat that each mode carries, and that of the free path needn't be the product of the other two. These medians follow whichever modes still carry the heat, so more scattering can raise them.", "The carriers' speed along a direction is only its part that way, and the figures that name no direction are of the mean.", "Branches are counted from the lowest at each wavevector.", "The phonons' mesh has 825 wavevectors, and a listed mode's share of the heat is that of all its equivalent wavevectors together. The modes nearest Γ also stand for the longer waves that the mesh misses, so their shares, and those of the lowest frequencies, depend on the mesh. The four-phonon rates are sampled at random, so the lifetime and share of a mode that is scattered mostly that way can be far off.", "Tunnelling between branches is in the conductivity, and is left out of the shares of the heat and of the medians.", "An element's sites are numbered in the order in which the structure lists them.", "Wavevectors q are in the reciprocal axes of the conventional cell.", "The remaining notes are on the crystal's structure and ground state.", "The gap in r²SCAN is typically 20 to 30% too narrow, by our tests."], "values": {"conductivity_W_per_m_K": 6.9, "conductivity_by_axis_W_per_m_K": {"a": 11, "b": 4.5, "c": 5.5}, "isotopically_pure_conductivity_W_per_m_K": 7.1, "conductivity_in_100_nm_grains_W_per_m_K": 4.7, "conductivity_by_axis_within_one_100_nm_grain_W_per_m_K": {"a": 7.9, "b": 2.7, "c": 3.5}, "frequency_below_which_heat_is_carried_in_100_nm_grains_cm-1": {"50%": 90, "90%": 197}, "percent_of_heat_by_the_lowest_three_branches_in_100_nm_grains": 40, "lattice_thermal_diffusivity_mm2_per_s": 3.9, "isochoric_heat_capacity_MJ_per_m3_K": 1.76, "heat_carriers": {"median_free_path_nm": 29, "median_speed_km_per_s": 2.6, "median_lifetime_ps": 12, "percent_of_heat_capacity_that_carries_half_the_heat": 2.1}, "heat_carriers_along_the_best_direction": {"median_speed_km_per_s": 2.1, "median_lifetime_ps": 8.1, "percent_of_heat_capacity_that_carries_half_the_heat": 2.5}, "heat_carriers_along_the_worst_direction": {"median_speed_km_per_s": 1.9, "median_lifetime_ps": 22, "percent_of_heat_capacity_that_carries_half_the_heat": 0.35}, "frequency_below_which_heat_is_carried_cm-1": {"50%": 69, "90%": 178}, "percent_of_heat_by_frequency_cm-1": {"0 to 25": 11, "25 to 50": 26, "50 to 75": 17, "75 to 100": 13, "100 to 125": 8, "125 to 150": 7, "150 to 175": 8, "175 to 200": 4, "200 to 225": 1, "225 to 250": 1, "over 250": 5}, "percent_of_heat_by_branch": {"1": 22, "2": 20, "3": 13, "4": 5, "5": 4, "6": 4, "7 to 33": 32}, "modes_that_carry_the_most_heat": [{"branch": 1, "at": "q = (1/15, 1/5, 1/11)", "equivalent_wavevectors": 8, "frequency_cm-1": 27, "speed_km_per_s": 2.9, "lifetime_ps": 70, "percent_of_heat": 2.0}, {"branch": 3, "at": "q = (0, 1/5, 0)", "equivalent_wavevectors": 2, "frequency_cm-1": 35, "speed_km_per_s": 5.7, "lifetime_ps": 50, "percent_of_heat": 1.9}, {"branch": 2, "at": "q = (1/15, 1/5, 0)", "equivalent_wavevectors": 4, "frequency_cm-1": 32, "speed_km_per_s": 3.6, "lifetime_ps": 62, "percent_of_heat": 1.6}, {"branch": 1, "at": "q = (0, 1/5, 1/11)", "equivalent_wavevectors": 4, "frequency_cm-1": 24, "speed_km_per_s": 3.0, "lifetime_ps": 84, "percent_of_heat": 1.5}, {"branch": 2, "at": "q = (1/15, 0, 1/11)", "equivalent_wavevectors": 4, "frequency_cm-1": 25, "speed_km_per_s": 3.0, "lifetime_ps": 83, "percent_of_heat": 1.4}, {"branch": 3, "at": "q = (1/15, 0, 0)", "equivalent_wavevectors": 2, "frequency_cm-1": 35, "speed_km_per_s": 5.4, "lifetime_ps": 41, "percent_of_heat": 1.4}, {"branch": 1, "at": "q = (1/15, 1/5, 0)", "equivalent_wavevectors": 4, "frequency_cm-1": 27, "speed_km_per_s": 3.4, "lifetime_ps": 59, "percent_of_heat": 1.4}, {"branch": 3, "at": "q = (1/15, 1/5, 0)", "equivalent_wavevectors": 4, "frequency_cm-1": 42, "speed_km_per_s": 4.7, "lifetime_ps": 29, "percent_of_heat": 1.3}], "heat_capacity_weighted_anharmonic_linewidth_percent_of_frequency": 1.2, "cubic_forces_at_classical_thermal_displacements_percent_of_harmonic": 22, "four_phonon_percent_of_heat_carrying_phonons_scattering": 21, "tunnelling_percent_of_conductivity": 3}, "structure": {"cell": {"a": 3.866, "b": 11.598, "c": 5.53}, "sites": [["Al", "1a", 0, 0, 0], ["Al", "2g", 0, 0.3379, 0.0051], ["Al", "2h", 0.5, 0.1642, 0.4965], ["P", "1c", 0.5, 0, 0.7499], ["P", "2g", 0, 0.1679, 0.2482], ["Se", "1b", 0, 0.5, 0.2512], ["Se", "2h", 0.5, 0.3387, 0.7344]], "relaxed_in": "r²SCAN", "starting_structure": "a calculated one, made by putting other elements into a structure from the Materials Project or the Crystallography Open Database and relaxing it with the learned potential PET-OMat"}, "ground_state": {"method": "r²SCAN", "program": "dft", "energy_above_hull_meV_per_atom": 5, "magnetic_order": "none"}, "notes_on_the_results": {"notes": ["The conductivity would be 32% higher without four-phonon scattering, and 3% lower in the relaxation-time approximation.", "Our own correction for the longest sound waves, which phono3py's mesh samples poorly, gives 9% of the conductivity.", "The grains' walls are taken to scatter every phonon. The conductivity in grains includes 0.19 W/(m K) of tunnelling, which was calculated again with the walls' scattering added to the modes' widths. The values by axis within one grain include tunnelling.", "By the fitted force constants, the lowest optical mode at Γ is 56 cm⁻¹, moving the atoms mostly along a, with 85% of its kinetic energy on Se (82% on Se1); and the lowest mode of the waves that double the cell, at q = (0, 1/2, 0), is 28 cm⁻¹, moving the atoms mostly along a, with 36% of its kinetic energy on Al (16% on Al3 and 11% on Al2), 35% on Se (35% on Se2) and 29% on P (19% on P2 and 10% on P1). Under 40 cm⁻¹ the fit can be off by tens of cm⁻¹, and can hide a weak instability. A mode can be low because its atoms are heavy, so these shares needn't show which atom is held most loosely.", "A separate calculation of its harmonic spectrum, by frozen waves, found no imaginary mode at its own wavevectors."]}, "run_times": {"this_property": ["Drawing of randomly displaced supercells: 1 s on 4 vCPUs (AMD EPYC).", "r²SCAN single point, 128 runs: from 7 s (33 atoms, 12 k-points) to 19 s (55 atoms, 12 k-points) on 16 vCPUs (AMD EPYC), summing to 22 min.", "r²SCAN single point, 4 runs (33 atoms, 10 k-points): 14 to 19 s each on 4 vCPUs (AMD EPYC), summing to 65 s.", "r²SCAN DFPT permittivity and Born charges with their ground state (11 atoms, 100 k-points, further k-points of its own for the field's response): 32 s on 16 vCPUs (AMD EPYC).", "phono3py and FourPhonon, phonon Boltzmann transport with three-phonon scattering and randomly sampled four-phonon processes, after a fit of force constants to given forces (11 atoms, 825 three-phonon q-points): 3.1 min on 16 vCPUs (AMD EPYC).", "Together these used 6.8 vCPU-hours."]}}